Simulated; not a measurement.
{"formula": "Li4Mn3V(PO4)4", "space_group": "Pm", "property": "relaxed structure and formation energy", "method": {"name": "r²SCAN+U (U = 1.7 eV on Mn and 1 eV on V)", "program": "dft", "known_error": "On oxides and halides with a U in our tests, it missed measured formation enthalpies by 0.03 eV per atom and volumes by 1% on average. Its competing phases and elements may have used any of our builds. Put on one zero, their energies agreed within 0.13 meV per atom in nine of ten, but about one magnetic run in fifty ended in another state."}, "notes": ["A learned potential took the relaxation's first steps, and DFT finished it. No distortion of lower symmetry was looked for, except any that an order of spins or orbitals brings, so the crystal may be unstable against one.", "The hull is built from a list of measured and predicted phases of these elements, in the same method. Most of those were relaxed by a learned potential and then loosely by DFT, which in a few left the potential's cell as it was.", "The energies of the metals with a U, and of O₂, F₂ and Cl₂, each have a shift that is fitted to measured formation enthalpies.", "A label such as Li1 counts that element's sites, in the structure's order.", "The formation energy is relative to bcc Li, Mn's fitted energy, V's fitted energy, black P (measured enthalpies usually start from red P or else from white P, which lies higher) and O₂'s fitted energy.", "Our list of phases has no other structure of this formula, so none was compared.", "The relaxed crystal is itself among the listed phases, one from the Materials Project.", "In our tests on oxides, the gap in r²SCAN with a U missed measured ones by 0.5 eV on average, and was about as often too wide as too narrow.", "r²SCAN+U can choose the wrong magnetic order, or give one to a crystal that really has none."], "caution": "Some of these results are doubtful; see the notes after them.", "values": {"formation_energy_eV_per_atom": -2.534, "energy_above_hull_meV_per_atom": 4, "band_gap_eV": 2.72, "gap_is_direct": false, "least_direct_gap_eV": 2.89, "density_g_per_cm3": 3.46, "volume_Å3_per_atom": 10.69, "magnetic_order": "ferrimagnetic", "kind_of_order_is_decided_in_this_method": false, "net_moment_μB_per_formula_unit": 2.0, "dimensions_of_bonding": 3, "is_polar": true, "nearest_neighbours_Å": {"P–O": 1.52, "Li–O": 2.09, "Mn–O": 2.13, "V–O": 2.14}, "neighbours": {"Li1 and Li2": "6 O at 2.09 to 2.24 Å [LiO₆ octahedron, angles 71 to 109°]", "Mn1, Mn2 and Mn3": "6 O at 2.13 to 2.28 Å [MnO₆ octahedron, angles 65 to 118°]", "V": "6 O at 2.14 to 2.20 Å [VO₆ octahedron, angles 68 to 115°]", "P1, P2, P3 and P4": "4 O at 1.52 to 1.56 Å", "O1, O2, O3, O4, O6 and O8": "1 P at 1.52 to 1.54 Å, 2 Li at 2.09 to 2.21 Å and 1 Mn at 2.13 to 2.26 Å", "O5 and O7": "1 P at 1.52 to 1.54 Å, 2 Li at 2.09 to 2.24 Å and 1 V at 2.14 to 2.19 Å", "O9 and O11": "1 P at 1.56 Å, 2 Mn at 2.13 to 2.28 Å and 1 Li at 2.13 to 2.14 Å", "O10 and O12": "1 P at 1.56 Å, 1 Mn at 2.14 to 2.26 Å, 1 Li at 2.11 to 2.15 Å and 1 V at 2.15 to 2.20 Å"}, "shortest_distances_of_other_pairs_Å": {"Li–Li": 3.02, "Li–V": 3.26, "Li–Mn": 3.26, "Mn–V": 3.88, "Mn–Mn": 3.9}, "lowest_mixture_of_other_formulas": [{"formula": "LiMnPO4", "space_group": "Pnma", "share_of_atoms": 0.75, "formation_energy_eV_per_atom": -2.533, "structure_is_from": "the Materials Project"}, {"formula": "LiVPO4", "space_group": "Cmcm", "share_of_atoms": 0.25, "formation_energy_eV_per_atom": -2.549, "structure_is_from": "the Materials Project"}], "energy_above_that_mixture_meV_per_atom": 4}, "structure": {"cell": {"a": 4.721, "b": 6.085, "c": 10.415, "beta": 89.95}, "sites": [["Li", "2c", 0, 0.2485, 0], ["Li", "2c", 0.4992, 0.2521, 0.4983], ["Mn", "1a", 0.0286, 0, 0.7187], ["Mn", "1a", 0.4699, 0, 0.2219], ["Mn", "1b", 0.527, 0.5, 0.78], ["V", "1b", 0.9753, 0.5, 0.2766], ["P", "1a", 0.5894, 0, 0.9101], ["P", "1a", 0.9068, 0, 0.4101], ["P", "1b", 0.0881, 0.5, 0.5892], ["P", "1b", 0.4074, 0.5, 0.0936], ["O", "1a", 0.2296, 0, 0.4065], ["O", "1a", 0.2664, 0, 0.9064], ["O", "1a", 0.7116, 0, 0.0474], ["O", "1a", 0.783, 0, 0.5472], ["O", "1b", 0.2099, 0.5, 0.4518], ["O", "1b", 0.2871, 0.5, 0.9562], ["O", "1b", 0.73, 0.5, 0.0978], ["O", "1b", 0.7656, 0.5, 0.5945], ["O", "2c", 0.222, 0.2989, 0.6592], ["O", "2c", 0.2712, 0.2988, 0.1633], ["O", "2c", 0.7223, 0.2017, 0.8407], ["O", "2c", 0.7741, 0.2024, 0.341]], "relaxed_in": "r²SCAN+U (U = 1.7 eV on Mn and 1 eV on V)", "before_relaxation": {"source": "a calculated one from the Materials Project", "space_group": "Pm", "cell": {"a": 4.79, "b": 6.17, "c": 10.559, "beta": 90.03}, "sites": [["Li", "2c", 0, 0.2492, 0], ["Li", "2c", 0.5004, 0.251, 0.4995], ["Mn", "1a", 0.028, 0, 0.7186], ["Mn", "1a", 0.4733, 0, 0.2207], ["Mn", "1b", 0.5275, 0.5, 0.7806], ["V", "1b", 0.9779, 0.5, 0.2772], ["P", "1a", 0.5898, 0, 0.9086], ["P", "1a", 0.9092, 0, 0.4085], ["P", "1b", 0.0892, 0.5, 0.5912], ["P", "1b", 0.4096, 0.5, 0.0937], ["O", "1a", 0.2305, 0, 0.4044], ["O", "1a", 0.2691, 0, 0.9046], ["O", "1a", 0.7112, 0, 0.0455], ["O", "1a", 0.7879, 0, 0.5453], ["O", "1b", 0.2096, 0.5, 0.4545], ["O", "1b", 0.2896, 0.5, 0.9568], ["O", "1b", 0.73, 0.5, 0.0978], ["O", "1b", 0.7686, 0.5, 0.5967], ["O", "2c", 0.2232, 0.2997, 0.6608], ["O", "2c", 0.2742, 0.2994, 0.1629], ["O", "2c", 0.723, 0.2007, 0.8396], ["O", "2c", 0.7761, 0.201, 0.3397]]}}, "notes_on_the_results": {"notes": ["Through its 6 O, Li1 shares edges with 2 Li, 1 Mn, 1 V and 2 P, and corners with 4 Mn and 2 P. Through its 6 O, Li2 shares edges with 2 Li, 2 Mn and 2 P, and corners with 2 Mn, 2 V and 2 P. Through their 6 O, Mn1 and Mn3 each share edges with 2 Li and 1 P, and corners with 4 Li, 4 Mn (Mn–O–Mn 125°) and 4 P. Through its 6 O, Mn2 shares edges with 2 Li and 1 P, and corners with 4 Li, 4 V and 4 P. Through its 6 O, V shares edges with 2 Li and 1 P, and corners with 4 Li, 4 Mn and 4 P. Through its 4 O, each P shares edges with 2 Li, 0 to 1 Mn and 0 to 1 V, and corners with 2 Li, 2 to 4 Mn and 0 to 2 V.", "The magnetic order is undecided, since the lowest states are too close to rank with confidence.", "Occupations of the d shells' natural orbitals, out of 1 for each spin, with U = 1.7 eV on Mn and 1 eV on V: Mn1, majority 1.00 × 3, 0.99 × 2 and minority 0.08, 0.07, 0.03, 0.02 × 2; Mn2, majority 1.00 × 3, 0.99 × 2 and minority 0.08 × 2, 0.03, 0.02 × 2; Mn3, majority 1.00 × 3, 0.99 × 2 and minority 0.08, 0.07, 0.03, 0.02 × 2; V, majority 0.99 × 3, 0.12 × 2 and minority 0.11, 0.10, 0.04, 0.03 × 2.", "The band gap runs from the top of the valence bands at the zone-boundary point k = (0.5, 0.5, 0.5) in the minority spin to the bottom of the conduction bands at Γ in the other. The least direct gap within one spin lies at Γ. Here k is in the reciprocal axes of the conventional cell."]}, "run_times": {"relaxation_and_ground_state": ["The learned potential PET-OMat, first guess at the structure, which DFT may not use (28 atoms): 13 s on 4 vCPUs (AMD EPYC).", "r²SCAN+U single point, 7 runs (spin-polarised): from 24 s (28 atoms, 36 k-points, light settings) to 4.5 min (56 atoms, 60 k-points) on 4 vCPUs, summing to 10 min.", "r²SCAN+U single point, 36 runs (spin-polarised): from 6 s (28 atoms, 36 k-points, light settings) to 35 s (28 atoms, 120 k-points) on 16 vCPUs, summing to 8.8 min.", "r²SCAN+U relaxation (28 atoms, 36 k-points, spin-polarised, 5 steps): 5 s on one H100 GPU.", "r²SCAN+U single point with band energies, 2 runs (28 atoms, 120 k-points, spin-polarised): 2.3 min (bands at 20 k-points) and 6.2 min (bands at 94 k-points) on 4 vCPUs (Intel Xeon).", "Together these used 3.6 vCPU-hours and 5 s of an H100."]}}